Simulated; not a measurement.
{"property": "core-level binding energies and their shifts (XPS)", "surface": "bare C54-TiSi₂(001)", "species": "HCOOH (formic acid), adsorbed whole. 1 of its O is bonded to 1 Ti of the surface; 1 of its O is bonded to 1 Si and 1 Ti of the surface; its C is bonded to 1 Si of the surface.", "structure_from": "r²SCAN+rVV10 in our DFT code relaxed it, after a search with a learned potential. It's the lowest structure found in which the adsorbate stays whole, and its reactions, which may lead lower, weren't searched for. In that functional it lies at -2.26 eV from the clean slab and the free adsorbate.", "series": ["Core levels after adsorption of the carboxylic acids, RCOOH, on bare C54-TiSi₂(001), changing the group R", "Core levels after adsorption of HCOOH on bare silicides and aluminides, changing the compound"], "slab": "The slab was cut from the bulk crystal, with 4 atomic layers. The lowest 2 are held at the bulk's places. Here its cell has 32 Ti, 64 Si, 2 O, C and 2 H in all, on 1.57 nm², which makes 0.64 of the added species per nm². This four-layer slab takes a slight (2×1) distortion, which is calculated and not a measured one. The clean face is metastable, as a rearranged form of a slab of 96 atoms lies about 1.1 eV lower in r²SCAN+rVV10.", "definition": "A binding energy is the energy that takes one electron out of that atom's core shell, with the other electrons relaxed and the nuclei held, as in the main line of an X-ray photoelectron spectrum (XPS). It counts from the Fermi level. For a shift from a gas, the clean face's work function is added. A shift is this line less the other, so that a positive one is a higher binding energy. Its initial-state part is the change in the depth of the shell's Kohn–Sham level without a hole, and its final-state part is the rest, which is negative where the hole is better screened. Satellites, multiplets and vibrations are left out.", "method": "Plane-wave PAW DFT in VASP 6.6.1, in r²SCAN, RPBE and PBEsol, all on that one structure, with a cutoff of 450 eV, real-space projectors, Gaussian smearing of 0.15 eV, a Γ-centred 3×3 mesh, and the Coulomb kernel cut off across the vacuum. The PAW files are Ti_sv, Si_GW, O, C and H. Each energy is the difference of two self-consistent total energies, with and without the hole (ΔSCF). The hole is spherical and has no spin, and the rest of the core is frozen. The runs have no spin. The electron goes to the Fermi level. Our own classical correction, for a charge and its mirror image with the calculated dipole, takes out the repulsion of the hole's periodic images. Charges are Bader's, from critic2, and count the hole's own. They're only a rough guide to a shift, since a hole makes its atom's basin swell, and the border between two atoms of one element moves easily. So a species' gain of Bader electrons overstates what the hole draws from the slab, most of all where its atom is bonded to the surface. A bond here is a distance within about 0.4 Å of the sum of two covalent radii.", "scale": "The calculation gives only differences, so each functional is made to match one measured line of each element, which no shift depends on: O 1s at 539.9 eV in H2O gas (as given by Ozaki et al., 2016); C 1s at 290.84 eV in CH4 gas (as given by Wang and Chong, 2025); Ti 2p3/2 at 453.8 eV from the Fermi level in titanium (as given by the X-Ray Data Booklet); Si 2p3/2 at 107.1 eV in SiH4 gas (our estimate from the 107.3 eV that Ozaki et al., 2016 give for Si 2p, which we take for the doublet's centre).", "known_errors": "Our lab check was on faces of metals, clean and with atoms or small molecules. r²SCAN missed 19 measured shifts of the substrate's own top atoms by 0.07 eV on average, or 20% of their mean size (RPBE by 0.06 eV and PBEsol by 0.06 eV), and by 0.1 at most, and had the right sign in 15 of the 15 of 0.2 eV or more. It missed 34 binding energies by 0.20 eV on average, or 0.05% (RPBE by 0.26 eV and PBEsol by 0.27 eV), and by 0.7 at most. In a change of those from one species or surface to another it missed by 0.29 eV, or 23% of the changes' mean size. That met our own marks. It had no case like this one, with such a species on this sort of substrate, so these values' errors may be larger. The scale of Ti is set in a metallic crystal, and carries over to other materials less well. On such scales r²SCAN's binding energies of gases were off from measurements by -0.1 to +0.1 eV for Sn, -1.2 to -0.3 eV for Ti, -1.1 to -0.3 eV for Cr, +0.3 to +0.4 eV for Fe and +0.2 to +0.9 eV for Co (at most 0.3%), and no other element was tested. A distance between such a line and another element's has that error too, and shifts between like compounds should be surer. On the molecules by which we chose the PAW files, r²SCAN's shifts differed on average from those of all-electron PySCF, whose whole core relaxes, by 0.03 eV for O (2%; 8 molecules; 0.05 eV in the final-state part alone), 0.05 eV for C (1%; 10 molecules; 0.03 eV in the final-state part alone), 0.09 eV for Ti (3%; 3 molecules; 0.10 eV in the final-state part alone) and 0.18 eV for Si (7%; 6 molecules; 0.11 eV in the final-state part alone). In tests on Al, Cu or Ru, a line moved by 0.02 eV on average and 0.07 at most with the holes twice as far apart, at the same coverage (6 holes, in PBEsol); by 0.01 eV on average and 0.02 at most with a finer k-mesh (6 holes, in PBEsol); by 0.04 eV on average and 0.14 at most with a cutoff of 600 eV and exact projectors (6 holes, in r²SCAN). At the top of a tall species the holes' distance moved one by 0.11 eV. No thicker slab of a metal was tested. No shift of a surface species from a free molecule was checked against measurements, and such a one also has the error of the face's vacuum level. The lines are for this coverage, and include the field of the species in the other cells. In three PBEsol tests outside metals, a quarter of the coverage moved a line by 0.14 to 0.37 eV, or 14 to 27% of the species' change to the vacuum level. A line also depends on its structure: bonds 0.02 Å shorter moved one molecule's Hf 4f by 0.22 eV.", "substrate": {"about": "Its own lines are of a hole in a supercell of 108 atoms of the bulk crystal, at the slab's calculated lattice. The scales' crystals have lattices of their own, so even a pure metal's line can differ a little from the one that sets its scale.", "binding_energy_eV": {"Ti 2p3/2": {"r²SCAN": 453.35, "RPBE": 453.39, "PBEsol": 453.36}, "Si 2p3/2": {"r²SCAN": 98.97, "RPBE": 99.08, "PBEsol": 99.16}}, "clean_face's_work_function_eV": {"r²SCAN": 3.76, "RPBE": 3.66, "PBEsol": 3.84}, "work_function_with_the_species_in_r²SCAN_eV": 3.52}, "lines": [{"line": "O 1s", "atom": "O1", "which_is": "O in HCOOH, bonded to C, and to Si and Ti of the surface", "atoms_like_it_with_itself": 1, "bond_lengths_ang": {"C": [1.41], "surface Si": [1.84], "surface Ti": [2.29]}, "height_over_the_clean_face's_outermost_heavy_atom_ang": 1.5, "binding_energy_eV": {"r²SCAN": 532.15, "RPBE": 532.08, "PBEsol": 532.26}, "shifts": [{"from": "free HCOOH's O bonded to C", "eV": {"RPBE": -3.06, "PBEsol": -2.86}, "initial-state_part_in_r²SCAN_eV": 0.88, "final-state_part_in_r²SCAN_eV": -3.84}], "in_r²SCAN": {"bader_charge_without_and_with_the_hole_e": [-1.36, -0.83], "species'_gain_of_bader_electrons_with_the_hole": 0.44, "correction_for_the_hole's_images_already_included_eV": 0.0}}, {"line": "C 1s", "atom": "C2", "which_is": "C in HCOOH, bonded to H and 2 O, and to Si of the surface", "atoms_like_it_with_itself": 1, "bond_lengths_ang": {"H": [1.09], "O": [1.41, 1.47], "surface Si": [1.96]}, "height_over_the_clean_face's_outermost_heavy_atom_ang": 1.7, "binding_energy_eV": {"r²SCAN": 287.17, "RPBE": 287.06, "PBEsol": 287.16}, "shifts": [{"from": "free HCOOH's C bonded to H and 2 O", "eV": {"r²SCAN": -4.8, "RPBE": -4.72, "PBEsol": -4.58}, "initial-state_part_in_r²SCAN_eV": -0.81, "final-state_part_in_r²SCAN_eV": -3.99}], "in_r²SCAN": {"bader_charge_without_and_with_the_hole_e": [0.37, -0.29], "species'_gain_of_bader_electrons_with_the_hole": 0.49, "correction_for_the_hole's_images_already_included_eV": -0.01}}, {"line": "O 1s", "atom": "O3", "which_is": "O in HCOOH, bonded to H and C, and to Ti of the surface", "atoms_like_it_with_itself": 1, "bond_lengths_ang": {"H": [0.97], "C": [1.47], "surface Ti": [2.17]}, "height_over_the_clean_face's_outermost_heavy_atom_ang": 2.0, "binding_energy_eV": {"r²SCAN": 533.99, "RPBE": 533.86, "PBEsol": 533.96}, "shifts": [{"from": "free HCOOH's O bonded to H and C", "eV": {"r²SCAN": -3.01, "RPBE": -3.13}, "initial-state_part_in_r²SCAN_eV": 0.19, "final-state_part_in_r²SCAN_eV": -3.2}], "in_r²SCAN": {"bader_charge_without_and_with_the_hole_e": [-1.2, -0.78], "species'_gain_of_bader_electrons_with_the_hole": 0.49, "correction_for_the_hole's_images_already_included_eV": -0.01}}, {"line": "Ti 2p3/2", "atom": "Ti4", "which_is": "surface Ti bonded to 8 Si, and to O of the species", "atoms_like_it_with_itself": 2, "bond_lengths_ang": {"Si": "2.55 to 2.92", "species O": [2.29]}, "height_over_the_clean_face's_outermost_heavy_atom_ang": 0.0, "binding_energy_eV": {"r²SCAN": 453.9, "RPBE": 453.9, "PBEsol": 453.87}, "shifts": [{"from": "the substrate's own line", "eV": {"r²SCAN": 0.55, "RPBE": 0.51, "PBEsol": 0.51}, "initial-state_part_in_r²SCAN_eV": 0.89, "final-state_part_in_r²SCAN_eV": -0.34}], "in_r²SCAN": {"bader_charge_without_and_with_the_hole_e": [1.29, 0.89], "range_of_the_like_atoms'_initial-state_shifts_from_this_one_eV": [0.0, 0.07], "correction_for_the_hole's_images_already_included_eV": 0.0}}, {"line": "Si 2p3/2", "atom": "Si5", "which_is": "surface Si bonded to 3 Si and 4 Ti, and to O of the species", "atoms_like_it_with_itself": 1, "bond_lengths_ang": {"Si": [2.51, 2.57, 2.61], "Ti": [2.58, 2.61, 2.7, 2.98], "species O": [1.84]}, "height_over_the_clean_face's_outermost_heavy_atom_ang": 0.0, "binding_energy_eV": {"r²SCAN": 99.8, "RPBE": 99.85, "PBEsol": 99.92}, "shifts": [{"from": "the substrate's own line", "eV": {"r²SCAN": 0.82, "RPBE": 0.77, "PBEsol": 0.76}, "initial-state_part_in_r²SCAN_eV": 0.8, "final-state_part_in_r²SCAN_eV": 0.02}], "in_r²SCAN": {"bader_charge_without_and_with_the_hole_e": [0.13, -0.42], "correction_for_the_hole's_images_already_included_eV": 0.0}}, {"line": "Si 2p3/2", "atom": "Si6", "which_is": "surface Si bonded to 2 Si and 4 Ti, and to C of the species", "atoms_like_it_with_itself": 1, "bond_lengths_ang": {"Si": [2.51, 2.52], "Ti": [2.62, 2.63, 2.84, 2.92], "species C": [1.96]}, "height_over_the_clean_face's_outermost_heavy_atom_ang": 0.0, "binding_energy_eV": {"r²SCAN": 99.29, "RPBE": 99.37, "PBEsol": 99.45}, "shifts": [{"from": "the substrate's own line", "eV": {"r²SCAN": 0.32, "RPBE": 0.29, "PBEsol": 0.29}, "initial-state_part_in_r²SCAN_eV": 0.26, "final-state_part_in_r²SCAN_eV": 0.06}], "in_r²SCAN": {"bader_charge_without_and_with_the_hole_e": [0.13, -0.57], "correction_for_the_hole's_images_already_included_eV": 0.0}}], "agreement_of_the_functionals": {"shifts_whose_sign_they_agree_on": 6, "shifts_whose_sign_they_disagree_on": 0, "their_mean_span": "0.12 eV, or 6% of the shifts' mean size"}, "clean_face's_top_atoms'_binding_energies_in_r²SCAN_eV": ["Si bonded to 2 Si and 4 Ti, 0.1 Å deep: 99.04", "Ti bonded to 8 Si, 0.1 Å deep: 453.74", "Ti bonded to 10 Si, 2.2 Å deep: 453.35", "Ti bonded to 10 Si, 2.1 Å deep: 453.68", "Si bonded to 2 Si and 5 Ti, 2.2 Å deep: 99.11"], "structure": {"about": "In Å, with z along the outward normal. The atoms with lines are numbered, and the rest of the species and the slab's nearest atoms follow.", "cell_ang": [[12.547, 0.0, 0.0], [-1.763, 12.492, 0.0], [0.0, 0.0, 20.0]], "atoms": ["O1 0.00 0.00 0.00", "C2 0.32 1.35 0.24", "O3 1.76 1.47 0.50", "Ti4 -1.77 -0.04 -1.46", "Si5 0.84 -0.68 -1.48", "Si6 -0.04 2.32 -1.43", "H 2.03 0.80 1.14", "H -0.21 1.67 1.15", "Ti 2.72 1.64 -1.44", "Si 1.31 -1.79 -3.68", "Si -2.55 2.46 -1.51", "Si -0.41 3.43 -3.67", "Si -1.30 -1.31 -3.62", "Si 3.41 -0.86 -1.53", "Ti 0.44 0.82 -3.54", "Si -2.27 1.31 -3.64", "Ti 1.84 -3.10 -1.55", "Si -0.84 -2.67 -1.49", "Ti -0.98 4.76 -1.56", "Si 1.73 4.27 -1.49", "Si -3.65 -1.94 -1.46", "Si -4.47 0.45 -1.48", "Si 2.20 2.93 -3.61", "Ti -4.05 -0.75 -3.69", "Si 3.16 0.32 -3.65"]}, "run_times": ["the ground state of a slab in VASP, in PBEsol and then RPBE and then r²SCAN (101 atoms): 2,627 s on 16 vCPUs (AMD EPYC).", "a core hole of a slab in VASP, in PBEsol and then RPBE and then r²SCAN, 6 runs (101 atoms): 2,058 to 4,733 s each on 16 vCPUs (AMD EPYC)."]}